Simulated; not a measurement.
{"formula": "Ti6CoNi", "space_group": "I4/mmm", "property": "electric field gradients and quadrupole couplings", "method": {"name": "r²SCAN", "program": "our DFT code", "known_error": "In our tests on 74 crystals, none a known magnet or with a U, 83 quadrupole couplings lay typically 10% from the measured ones, but small ones can be far off, and in four salts with nearly degenerate d orbitals Fe's Mössbauer splittings were mostly 1.6 to 3 times too large."}, "notes": ["The gradients are for atoms at rest. Vzz is the tensor's principal value of largest size. A coupling is the size of eQVzz/h, for the isotope's tabulated quadrupole moment Q (Stone, IAEA, INDC(NDS)-0833, 2021). A site's number counts its element's sites in the structure's order.", "The gradient at Ni is less sure than the known error says. In our repeats of gradients over 0.3 × 10²¹ V/m² that passed our other checks, our DFT code's and VASP's sizes differed by over a quarter at 17 of 48 sites of Ni and 12 of 44 of Ir, against 4% of all others.", "The gradients are those of the magnetic state, whose order, uneven filling of the orbitals or slight distortion can give a site a gradient or an asymmetry that the structure's symmetry forbids. Where it makes a site's atoms differ, the largest is given. An NQR line leaves out the hyperfine field of that order, which would split it.", "The remaining notes are on the crystal's structure and ground state.", "r²SCAN puts the magnetic metals Cr, Fe and Co too low in energy beside many of their compounds, so one that has been made can seem unstable, most of all where that element is among its competing phases.", "r²SCAN can give a metal moments that are too large, or that the real one lacks, and can choose the wrong order."], "caution": "Some of these results are doubtful; see the notes after them.", "values": {"sites": {"Ti1": {"Vzz_1e21_V_per_m2": 1.2, "asymmetry": 0.0, "isotope": "49Ti", "quadrupole_coupling_size_MHz": 7.19, "highest_NQR_line_MHz": 1.54}, "Ti2": {"Vzz_1e21_V_per_m2": 0.71, "asymmetry": 0.08, "isotope": "49Ti", "quadrupole_coupling_size_MHz": 4.23, "highest_NQR_line_MHz": 0.906}, "Co": {"Vzz_1e21_V_per_m2": -3.02, "asymmetry": 0.0, "Vzz_axis": "along c", "isotope": "59Co", "quadrupole_coupling_size_MHz": 30.6, "highest_NQR_line_MHz": 6.57}, "Ni": {"Vzz_1e21_V_per_m2": 0.45, "asymmetry": 0.0, "isotope": "61Ni", "quadrupole_coupling_size_MHz": 1.76, "highest_NQR_line_MHz": 0.881}}}, "structure": {"cell": {"a": 4.211, "c": 13.707}, "sites": [["Ti", "4e", 0, 0, 0.2495], ["Ti", "8g", 0, 0.5, 0.1106], ["Co", "2a", 0, 0, 0], ["Ni", "2b", 0, 0, 0.5]], "relaxed_in": "r²SCAN", "starting_structure": "a calculated one from the Alexandria database"}, "ground_state": {"method": "r²SCAN", "program": "our DFT code", "energy_above_hull_meV_per_atom": 42, "magnetic_order": "antiferromagnetic"}, "notes_on_the_results": {"notes": ["By Löwdin's projections, Co's d orbitals hold 7.84 electrons, and dxy + dx²−y² − (dxz + dyz)/2 − dz² is −0.01, with z along the axis of Vzz. These counts move charge from anions to cations, so they compare only between sites with like neighbours, and to about 0.03 electron. A positive imbalance makes Vzz more positive, but uneven p orbitals, which aren't counted, often outweigh it.", "At Ti1, Ti2 and Ni, a coarser mesh of k-points may change the gradient by up to a quarter, or by 0.04 × 10²¹ V/m² where it is small."]}, "run_times": {"this_property": ["Our DFT code, r²SCAN single point with electric field gradients, 2 runs (16 atoms, spin-polarised): 38 s (392 k-points) and 60 s (768 k-points) on 16 vCPUs (AMD EPYC).", "Our DFT code, r²SCAN single point (16 atoms, 392 k-points, spin-polarised): 43 s on 16 vCPUs (AMD EPYC).", "Together these used 38 vCPU-minutes."]}}